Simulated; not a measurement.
{"conductor": "TiSi2 (C54)", "space_group": "Fddd (70)", "shape": "a free-standing (001) film", "atoms_in_the_bare_cut's_repeat": "Ti11Si22", "nominal_thickness_nm_at_r²SCAN's_lattice": 2.34, "series": ["The (001) films of TiSi2 (C54)"], "about": "The ballistic conductance counts the channels that are open along the current, with the atoms at rest. It's the most that this perfect periodic structure could pass, with ideal contacts, and isn't a resistivity: a real line conducts far less once it's longer than a mean free path, and roughness can scatter its surface's states most.", "method": "Plane-wave PAW DFT in VASP, in r²SCAN, PBEsol and RPBE, at 450 eV, with the datasets Si and Ti_pv, about 15 Å of vacuum and no dipole correction. The structure is r²SCAN's, and in PBEsol and RPBE it's scaled evenly to that method's own bulk volume, without being relaxed again. The self-consistent run, which gives the work function, has a Gaussian smearing of 0.06 eV, and k-points that span 60 Å or more. In its fixed potential we took the bands and their slopes at 120 k-points in r²SCAN. Our own script then continued each level linearly across its cell of that mesh, found the chemical potential at 300 K, and averaged the number of open channels over the electrons' energies. The bulk's values are calculated likewise, along the same direction. The nominal thickness is that of a layer that holds the conductor's atoms at the bulk's mean volume for an atom. The excess energy is at 0 K, over as much of the bulk crystal as its atoms make. 1 fΩ m² is 10⁻¹⁵ Ω m², and one quantum is 77.5 µS.", "structure_found_by": "It's a flat cut through the crystal. It keeps r²SCAN's bulk lattice along its plane, in the shortest repeat. PBEsol relaxed all its atoms, both as cut and from a shaken start with no symmetry. The shaken one ended no lower, to within 10 meV, so r²SCAN then relaxed the other. Longer repeats and other packings weren't searched, so it needn't be the lowest form, and a real film might reconstruct or break up. r²SCAN's relaxation has 0.1 eV of smearing, and k-points that span 40 Å or more. With those it also tried a start with parallel moments and one with mixed signs. No moment of 0.1 μB stayed that lowers the cell by 3 meV, so the final runs start with no spin.", "tests": "Our sums gave free electrons' exact conductance within 1% in one, two and three dimensions, but they can miscount at a node or a small gap, usually upwards, unless the mesh there is very fine. Several metals' bulk conductances are within about 1% of those that a second code, our DFT code, gave by another method, and CoSi's and CuAl2's within 3%. A finer mesh moved most tested bulks' by at most about 1%. In seven films, of Cu, Ru, Mo, NiAl, MoP, CoSi and NbAs, a cutoff of 600 eV, 5 Å more vacuum, denser k-points or a finer mesh for the bands moved r²SCAN's conductance by at most 1.1%, its excess energy by 0.4% and its work function by 0.03 eV (0.7%). ", "lab_check": "The conductance hasn't been checked against measurements. The work functions missed our check, on 24 clean faces of ten elements, in films of 1.5 nm or more, against Derry, Kern and Worth's recommended values (as arXiv:1902.07811 quotes them). On average r²SCAN's were 0.28 eV (5.9%) off, PBEsol's 0.20 eV (4.2%) and RPBE's 0.41 eV (8.7%), mostly too low, where our mark was 5%. Their changes between faces were 38 to 43% off, against a mark of 35%, though about 89% had the right sign.", "results": {"r²SCAN": {"ballistic_conductance_along": {"[1-10]": {"in_quanta_of_2e2_over_h_per_nm_of_width": 12.7, "per_area_of_the_cross_section_per_fOhm_m2": 0.419, "the_bulk's_per_fOhm_m2": 0.622, "over_the_bulk's": 0.674, "quanta_with_the_chemical_potential_shifted_by_eV": {"-0.2": 14.2, "-0.1": 13.0, "+0.1": 12.5, "+0.2": 13.8}, "conductivity_over_the_bulk's_if_all_states_had_one_lifetime": 0.454}, "[100]": {"in_quanta_of_2e2_over_h_per_nm_of_width": 15.3, "per_area_of_the_cross_section_per_fOhm_m2": 0.507, "the_bulk's_per_fOhm_m2": 0.669, "over_the_bulk's": 0.758, "quanta_with_the_chemical_potential_shifted_by_eV": {"-0.2": 17.5, "-0.1": 16.1, "+0.1": 15.6, "+0.2": 17.2}, "conductivity_over_the_bulk's_if_all_states_had_one_lifetime": 0.562}}, "density_of_states_at_the_chemical_potential_per_eV_and_atom_of_the_conductor": 0.427, "the_bulk's_density_of_states": 0.356, "work_function_eV": 3.59, "excess_energy_eV_per_atom": 0.15, "excess_energy_per_nominal_surface_J_m2": 2.01}, "PBEsol": {"lengths_scaled_by": 0.9958, "ballistic_conductance_along": {"[1-10]": {"in_quanta_of_2e2_over_h_per_nm_of_width": 12.6, "per_area_of_the_cross_section_per_fOhm_m2": 0.42, "the_bulk's_per_fOhm_m2": 0.624, "over_the_bulk's": 0.672, "quanta_with_the_chemical_potential_shifted_by_eV": {"-0.2": 14.5, "-0.1": 13.1, "+0.1": 12.4, "+0.2": 13.7}, "conductivity_over_the_bulk's_if_all_states_had_one_lifetime": 0.45}, "[100]": {"in_quanta_of_2e2_over_h_per_nm_of_width": 15.3, "per_area_of_the_cross_section_per_fOhm_m2": 0.509, "the_bulk's_per_fOhm_m2": 0.672, "over_the_bulk's": 0.756, "quanta_with_the_chemical_potential_shifted_by_eV": {"-0.2": 17.8, "-0.1": 16.2, "+0.1": 15.5, "+0.2": 17.0}, "conductivity_over_the_bulk's_if_all_states_had_one_lifetime": 0.558}}, "density_of_states_at_the_chemical_potential_per_eV_and_atom_of_the_conductor": 0.453, "the_bulk's_density_of_states": 0.38, "work_function_eV": 3.68, "excess_energy_eV_per_atom": 0.158, "excess_energy_per_nominal_surface_J_m2": 2.14}, "RPBE": {"lengths_scaled_by": 1.0101, "ballistic_conductance_along": {"[1-10]": {"in_quanta_of_2e2_over_h_per_nm_of_width": 12.8, "per_area_of_the_cross_section_per_fOhm_m2": 0.42, "the_bulk's_per_fOhm_m2": 0.613, "over_the_bulk's": 0.686, "quanta_with_the_chemical_potential_shifted_by_eV": {"-0.2": 14.6, "-0.1": 13.1, "+0.1": 13.1, "+0.2": 14.4}, "conductivity_over_the_bulk's_if_all_states_had_one_lifetime": 0.455}, "[100]": {"in_quanta_of_2e2_over_h_per_nm_of_width": 15.8, "per_area_of_the_cross_section_per_fOhm_m2": 0.516, "the_bulk's_per_fOhm_m2": 0.661, "over_the_bulk's": 0.78, "quanta_with_the_chemical_potential_shifted_by_eV": {"-0.2": 17.8, "-0.1": 16.4, "+0.1": 16.4, "+0.2": 18.0}, "conductivity_over_the_bulk's_if_all_states_had_one_lifetime": 0.572}}, "density_of_states_at_the_chemical_potential_per_eV_and_atom_of_the_conductor": 0.485, "the_bulk's_density_of_states": 0.397, "work_function_eV": 3.51, "excess_energy_eV_per_atom": 0.133, "excess_energy_per_nominal_surface_J_m2": 1.75}}, "agreement_on_the_conductance_per_area": {"[1-10]": {"range_across_methods_as_percent_of_their_mean": 0, "it_is": "below the bulk's in every method"}, "[100]": {"range_across_methods_as_percent_of_their_mean": 2, "it_is": "below the bulk's in every method"}}, "inside_the_film": {"about": "In r²SCAN.", "layers": 11, "spacings_of_the_top_layers_in_the_bulk_and_here_A": [[2.131, 2.119], [2.131, 2.142], [2.131, 2.123]]}, "structure_in_r²SCAN": {"repeat_A": [[4.7607, 0.0, 0.0], [-2.3597, 4.1347, 0.0]], "currents'_directions": {"[1-10]": [1.0, 0.0, 0.0], "[100]": [0.502, 0.865, 0.0]}, "atoms_A": [["Si", 2.341, -2.641, 7.517], ["Si", 7.139, -5.628, 7.517], ["Ti", 4.74, -4.135, 7.502], ["Si", 4.767, -5.524, 9.648], ["Si", 4.713, -2.746, 9.648], ["Ti", 2.36, -4.135, 9.597], ["Si", 5.902, -4.79, 11.774], ["Si", 3.578, -3.48, 11.774], ["Ti", 3.54, -6.202, 11.771], ["Si", 5.965, -3.46, 13.898], ["Si", 3.515, -4.809, 13.898], ["Ti", 5.92, -6.202, 13.891], ["Si", 2.337, -2.737, 16.024], ["Si", 7.143, -5.533, 16.024], ["Ti", 4.74, -4.135, 16.02], ["Si", 4.764, -5.531, 18.15], ["Si", 4.716, -2.738, 18.15], ["Ti", 2.36, -4.135, 18.15], ["Si", 5.895, -4.808, 20.276], ["Si", 3.585, -3.461, 20.276], ["Ti", 3.54, -6.202, 20.28], ["Si", 5.962, -3.466, 22.402], ["Si", 3.518, -4.804, 22.402], ["Ti", 5.92, -6.202, 22.409], ["Si", 2.325, -2.752, 24.526], ["Si", 7.155, -5.517, 24.526], ["Ti", 4.74, -4.135, 24.529], ["Si", 4.76, -5.537, 26.652], ["Si", 4.721, -2.732, 26.652], ["Ti", 2.36, -4.135, 26.703], ["Si", 5.814, -4.859, 28.783], ["Si", 3.666, -3.411, 28.783], ["Ti", 3.54, -6.202, 28.798]]}, "run_times": ["r²SCAN relaxation of a bulk crystal, in VASP, 2 runs (6 atoms): 101 to 345 s each on 16 vCPUs (AMD EPYC).", "r²SCAN bands of a bulk crystal, in VASP (6 atoms): 865 s on 32 vCPUs (AMD EPYC).", "PBEsol relaxation of a bulk crystal, in VASP, 2 runs (6 atoms): 52 to 232 s each on 16 vCPUs (AMD EPYC).", "PBEsol bands of a bulk crystal, in VASP (6 atoms): 338 s on 32 vCPUs (Intel Xeon).", "RPBE relaxation of a bulk crystal, in VASP, 2 runs (6 atoms): 48 to 154 s each on 16 vCPUs (AMD EPYC).", "RPBE bands of a bulk crystal, in VASP (6 atoms): 447 s on 32 vCPUs (AMD EPYC).", "PBEsol relaxation of a film, in VASP, 2 runs (33 atoms): 676 to 2,063 s each on 32 vCPUs (AMD EPYC).", "r²SCAN relaxation of a film, in VASP (33 atoms): 2,383 s on 32 vCPUs (AMD EPYC).", "r²SCAN single point of a film, in VASP, 2 runs (33 atoms): 3,855 to 10,240 s each on 32 vCPUs (AMD EPYC, Intel Xeon).", "r²SCAN bands of a film, in VASP (33 atoms): 10,209 s on 32 vCPUs (Intel Xeon).", "r²SCAN single point of a bulk crystal, in VASP (6 atoms): 268 s on 16 vCPUs (Intel Xeon).", "PBEsol bands of a film, in VASP (33 atoms): 2,323 s on 32 vCPUs (Intel Xeon).", "PBEsol single point of a bulk crystal, in VASP (6 atoms): 182 s on 16 vCPUs (AMD EPYC).", "RPBE bands of a film, in VASP (33 atoms): 1,860 s on 32 vCPUs (Intel Xeon).", "RPBE single point of a bulk crystal, in VASP (6 atoms): 209 s on 16 vCPUs (AMD EPYC)."]}